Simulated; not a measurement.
{"property": "hyperfine couplings of a paramagnetic defect, as ESR and ENDOR would see them", "host": "silicon", "formula": "Si", "defect": "Au on a site of Si next to Se on a site of Si", "symbol": "Au_Si–Se_Si", "charge": 0, "spin_S": "1/2", "method": "Every coupling is calculated by DFT, and not measured, in the plane-wave PAW program VASP 6.6.1 (a patched build), with the tensors as in Szász, Hornos, Marsman and Gali (Phys. Rev. B 88, 075202). Each is under its method's name: the screened hybrid HSE06; DD-PBE0, an unscreened hybrid with a share of 1/ε∞ = 0.089 of exact exchange (with ε∞ from HSE06 in our DFT code); the meta-GGA r²SCAN; or the GGA PBEsol. With less exact exchange a trapped carrier tends to spread further. The cell has 216 sites, on r²SCAN's lattice from our DFT code, with the Γ point alone, a cutoff of 400 eV and the PAW files Au, Se_GW and Si_GW. The starting structure and the spin came from an earlier search over sites, shapes and spins, in r²SCAN and HSE06 in our DFT code. That state was first relaxed more tightly in HSE06 in that program. HSE06 relaxed it at that spin, aiming at forces under 0.05 eV/Å. Each method was then made self-consistent at that one structure and spin, from HSE06's orbitals. To show the one k-point's error, which is probably smaller in the hybrids, PBEsol was also run on a 2×2×2 Monkhorst–Pack mesh. The contact term includes VASP's perturbative term for the core's polarisation at Au, which VASP finds with a GGA's potential in every method. It leaves out the frozen core's polarisation at Se and Si. No quadrupole coupling is given for Au, as the field gradient there depends too much on the PAW file or on spin–orbit coupling. The calculation is scalar-relativistic, with no spin–orbit coupling, and so has no g shift and no orbital term. It has no vibrations either. Nuclear spins, moments and abundances are from EasySpin's table, after Stone (IAEA INDC(NDS)-0658 and 0650).", "lab_check": "For transition-metal guests' own nuclei, the method missed its check against 28 measured couplings: HSE06's median error in a coupling's size was 39%, with 8 within 30%. DD-PBE0's was 39%, r²SCAN's 51% and PBEsol's 48%. Even the 16 d³ and d⁵ ions of V to Fe, which have little orbital moment, were all too small in size in HSE06, by 30 to 57%. The 5 d⁷ and d⁸ ions of Co, Ni and Cu, whose orbital term is left out, were all too large, by 15 to 216%. For nuclei other than transition-metal guests' own, the method passed its check against 73 measured couplings of 45 centres: HSE06's median error in a coupling's size was 7%, with 65 within 30%. DD-PBE0's was 7%, r²SCAN's 10% and PBEsol's 19%. HSE06's median error in 16 measured quadrupole couplings' sizes was 8%, and 58 of 71 centres had the point group of their source's model. Signs weren't checked, and many of the measured values were read from abstracts or from others' tables. Another 8 measured centres have no finished calculation.", "known_error": "In tests in HSE06 on a few centres, the largest coupling of the atom with the most spin changed by up to 7% in a cell twice as large (5 centres, in SiC, AlN, Si₃N₄ and HfO₂), by up to 3% with a higher cutoff and finer grids (9 centres), and by under 1% when relaxed further (10). In the first two of those tests, weaker couplings changed by up to 11% and 6%. All of those were at the Γ point. For five more centres in smaller cells of InGaZnO₄, In₂O₃ and ZnO, three of them at a mean-value point, the higher cutoff and finer grids changed none by over 4%. In narrower gaps the spin reaches further, and the errors are larger: for Se⁺ in Si, in PBEsol, 512 sites on a mesh changed the nearest Si's coupling by about 20%, and a weaker one by over a factor of two. Each PAW file was tested on a few small radicals or free ions, against all-electron X2C in PySCF in the same functional, with the coupling's operator by our own code. Each isotope below has VASP's error in a for the worst test with s-like spin, and for the worst with pure p or d spin, whose a comes from polarisation alone, where there was such a test. Those errors are percentages of the all-electron HSE06 value, and a positive one lies on the side away from zero. With p or d spin, much of r²SCAN's and PBEsol's difference from HSE06 in a is this error in the core's treatment, so b and the atoms' spins compare the functionals more fairly. The field gradients weren't tested in that way. Quadrupole couplings of B, Zn, Ga, Ge and In may be somewhat off. Searching 61 defects again, with three times the random moves, found a lower state at 7 of their 183 stable charges (4%).", "definitions": "Couplings are for H = S·A·I, with the state's whole spin S, and include the sign of the isotope's magnetic moment. The isotropic part a is the contact term. The axial part b is half of the dipolar principal value of largest size, so an axial tensor has a + 2b along its axis and a − b across it. At g = 2, 28.0 MHz splits a line by 1 mT. Vzz is the electric field gradient's principal value of largest size, and η is |Vxx − Vyy|/|Vzz|. In the methods other than HSE06, b and Vzz are from the principal values whose axes lie nearest to HSE06's. An atom's spin is the net spin, in electrons, of all the space that is nearer to it than to any other atom, so a vacancy's is shared among its neighbours. The parts by angular momentum are those within its PAW sphere, which misses much of a diffuse orbital and can take in some of a neighbour's. Places are in Å from the defect's middle. They and the axes are in the Cartesian frame of the primitive cell below. A small v is a vacancy.", "notes": ["In PBEsol the largest coupling of the atom with the most spin differs between the one k-point and the mesh by 26% of the larger, so the other methods' values may be rough too.", "Spin lies in the d shell of Au. Except in high-spin d⁵ and octahedral d³, the missing orbital term can change its couplings by up to a factor of three, or even their sign.", "The energy changes little in HSE06 as the spin is shared otherwise among its atoms, so a real centre may share it otherwise, or show an average."], "structure_in_HSE06": {"in_words": "One Au lies on a 4-fold site of Si, with 3 Si at 2.35 to 2.39 Å and 1 Se at 2.77 Å. One Se lies on a 4-fold site of Si, with 3 Si at 2.42 Å and 1 Au at 2.77 Å. Those two atoms are 2.77 Å apart.", "atoms_as_element_x_y_z_spin": ["Au -0.85 0.77 0.78 0.20", "Se 0.85 -0.77 -0.78 0.01", "Si -1.96 -0.76 2.16 0.06", "Si -1.95 2.16 -0.76 0.06", "Si 0.73 2.05 2.05 0.25", "Si 2.20 -2.14 0.69 0.00", "Si 2.20 0.69 -2.14 0.00", "Si -0.62 -2.14 -2.14 0.00"]}, "spin_on_all_atoms_by_element": {"HSE06": {"Au": 0.2, "Se": 0.01, "Si": 0.79}, "DD-PBE0": {"Au": 0.19, "Se": 0.01, "Si": 0.8}, "r²SCAN": {"Au": 0.19, "Se": 0.01, "Si": 0.8}, "PBEsol": {"Au": 0.12, "Se": 0.02, "Si": 0.86}, "PBEsol on the mesh": {"Au": 0.17, "Se": 0.01, "Si": 0.82}}, "isotopes": {"¹⁹⁷Au": {"I": "3/2", "γ/2π_MHz/T": 0.741, "Q_barn": 0.547, "natural_abundance_percent": 100.0, "tests_on_radicals": {"with pure d spin": {"all_electron_a_in_HSE06_MHz": -179, "VASP's_error_percent": {"HSE06": -9, "PBEsol": 14}}, "with s-like spin": {"all_electron_a_in_HSE06_MHz": 2786, "VASP's_error_percent": {"HSE06": 5, "r²SCAN": 8, "PBEsol": 12}}, "VASP's_error_in_b_in_HSE06_percent": 25}}, "⁷⁷Se": {"I": "1/2", "γ/2π_MHz/T": 8.157, "natural_abundance_percent": 7.63, "tests_on_radicals": {"with s-like spin": {"all_electron_a_in_HSE06_MHz": 1098, "VASP's_error_percent": {"HSE06": 2, "r²SCAN": -3, "PBEsol": 5}}, "with pure p spin": {"all_electron_a_in_HSE06_MHz": -26.3, "VASP's_error_percent": {"HSE06": 36, "r²SCAN": 220, "PBEsol": -86}}, "VASP's_error_in_b_in_HSE06_percent": 2}}, "²⁹Si": {"I": "1/2", "γ/2π_MHz/T": -8.465, "natural_abundance_percent": 4.6832, "tests_on_radicals": {"with s-like spin": {"all_electron_a_in_HSE06_MHz": -416, "VASP's_error_percent": {"HSE06": 1, "r²SCAN": -5, "PBEsol": 2}}, "with pure p spin": {"all_electron_a_in_HSE06_MHz": -145, "VASP's_error_percent": {"HSE06": 3, "r²SCAN": -15, "PBEsol": 8}}, "VASP's_error_in_b_in_HSE06_percent": -1}}}, "about_the_shells": "No symmetry was imposed on the runs. The approximate point group has those of the crystal's operations that keep the nearby atoms within 0.07 Å (0.2 Å in a flexible network, if its bonds match), and the main spins and their couplings within 15%, in HSE06 or on a mesh if one was run. Spins and tensors are averaged over it, since the supercell and its k-point often have less symmetry than the defect. Where they split like nuclei by more than that, the group found is too low. A shell is the nuclei of one element that lie about as far from the defect's middle and whose principal values match within about 5% of the largest, by symmetry or by chance. Its values are their mean, and its place, neighbours and axis are those of one of them. Only the defect's own atoms, those with the most spin and the most strongly coupled are given, and none that lies nearly as close to the defect's image in the next cell. The values are for one frozen structure, whose spin can be gathered on fewer atoms than ESR finds. A real centre that hops or tunnels between like distortions shows their average, and one on another of the host's sites may differ.", "approximate_point_group": "Cs", "shells": [{"nucleus": "¹⁹⁷Au", "count": 1, "role": "the defect's own", "place_Å": "-0.85 0.77 0.78", "from_the_nearest_atom_with_the_most_spin_Å": 2.39, "neighbours": "3 Si at 2.35 to 2.39 Å and 1 Se at 2.77 Å", "spin_on_each_atom": {"HSE06": 0.204, "DD-PBE0": 0.189, "r²SCAN": 0.19, "PBEsol": 0.122, "PBEsol on the mesh": 0.172}, "spin_in_its_sphere_in_HSE06": {"s": -0.002, "p": 0.086, "d": 0.05}, "isotropic_a_MHz": {"HSE06": -33.3, "DD-PBE0": -21.8, "r²SCAN": -36.5, "PBEsol": -11.8, "PBEsol on the mesh": -3.85}, "core's_part_of_a_in_HSE06_MHz": -6.28, "axial_b_MHz": {"HSE06": 20.6, "DD-PBE0": 19.0, "r²SCAN": 19.6, "PBEsol": 12.5, "PBEsol on the mesh": 16.5}, "principal_values_in_HSE06_MHz": [-57.5, -50.3, 7.81], "axis_of_b_in_HSE06": "0.79 0.44 0.44"}, {"nucleus": "⁷⁷Se", "count": 1, "role": "the defect's own", "caution": "Some of these results are doubtful; see the notes after them.", "place_Å": "0.85 -0.77 -0.78", "from_the_nearest_atom_with_the_most_spin_Å": 3.99, "neighbours": "3 Si at 2.42 Å and 1 Au at 2.77 Å", "spin_on_each_atom": {"HSE06": 0.009, "DD-PBE0": 0.01, "r²SCAN": 0.009, "PBEsol": 0.017, "PBEsol on the mesh": 0.01}, "spin_in_its_sphere_in_HSE06": {"d": 0.001}, "isotropic_a_MHz": {"HSE06": -8.91, "DD-PBE0": 5.07, "r²SCAN": 10.0, "PBEsol": 212, "PBEsol on the mesh": 0.36}, "axial_b_MHz": {"HSE06": 2.1, "DD-PBE0": 2.54, "r²SCAN": 2.64, "PBEsol": 5.23, "PBEsol on the mesh": 1.66}, "principal_values_in_HSE06_MHz": [-12.1, -9.91, -4.71], "axis_of_b_in_HSE06": "0.72 0.49 0.49", "notes_on_the_results": {"caution": ["Between the one k-point and the mesh, PBEsol differs by over a third in this shell's largest hyperfine coupling, so every method is rough there."]}}, {"nucleus": "²⁹Si", "count": 1, "role": "the one with the most spin in HSE06", "place_Å": "0.73 2.05 2.05", "neighbours": "3 Si at 2.33 to 2.35 Å and 1 Au at 2.39 Å", "spin_on_each_atom": {"HSE06": 0.252, "DD-PBE0": 0.229, "r²SCAN": 0.243, "PBEsol": 0.147, "PBEsol on the mesh": 0.197}, "spin_in_its_sphere_in_HSE06": {"s": 0.021, "p": 0.093}, "isotropic_a_MHz": {"HSE06": -176, "DD-PBE0": -152, "r²SCAN": -170, "PBEsol": -97.2, "PBEsol on the mesh": -133}, "axial_b_MHz": {"HSE06": -29.7, "DD-PBE0": -27.2, "r²SCAN": -28.3, "PBEsol": -18.0, "PBEsol on the mesh": -22.8}, "principal_values_in_HSE06_MHz": [-235, -147, -146], "axis_of_b_in_HSE06": "0.60 0.56 0.56"}, {"nucleus": "²⁹Si", "count": 2, "caution": "Some of these results are doubtful; see the notes after them.", "place_Å": "-3.30 -2.04 0.72", "from_the_nearest_atom_with_the_most_spin_Å": 5.89, "neighbours": "4 Si at 2.35 to 2.36 Å", "spin_on_each_atom": {"HSE06": 0.04, "DD-PBE0": 0.04, "r²SCAN": 0.039, "PBEsol": 0.031, "PBEsol on the mesh": 0.04}, "spin_in_its_sphere_in_HSE06": {"s": 0.004, "p": 0.011, "d": 0.003}, "isotropic_a_MHz": {"HSE06": -32.5, "DD-PBE0": -30.7, "r²SCAN": -34.7, "PBEsol": -21.1, "PBEsol on the mesh": -33.6}, "axial_b_MHz": {"HSE06": -4.03, "DD-PBE0": -3.87, "r²SCAN": -3.93, "PBEsol": -2.57, "PBEsol on the mesh": -3.62}, "principal_values_in_HSE06_MHz": [-40.5, -29.1, -27.7], "axis_of_b_in_HSE06": "0.59 0.52 0.62", "notes_on_the_results": {"caution": ["Between the one k-point and the mesh, PBEsol differs by over a third in this shell's largest hyperfine coupling, so every method is rough there."]}}, {"nucleus": "²⁹Si", "count": 2, "caution": "Some of these results are doubtful; see the notes after them.", "place_Å": "3.48 4.75 2.02", "from_the_nearest_atom_with_the_most_spin_Å": 3.85, "neighbours": "4 Si at 2.36 Å", "spin_on_each_atom": {"HSE06": 0.027, "DD-PBE0": 0.027, "r²SCAN": 0.028, "PBEsol": 0.018, "PBEsol on the mesh": 0.028}, "spin_in_its_sphere_in_HSE06": {"s": 0.003, "p": 0.01, "d": 0.001}, "isotropic_a_MHz": {"HSE06": -22.8, "DD-PBE0": -21.3, "r²SCAN": -25.5, "PBEsol": -9.57, "PBEsol on the mesh": -24.7}, "axial_b_MHz": {"HSE06": -3.59, "DD-PBE0": -3.53, "r²SCAN": -3.63, "PBEsol": -2.47, "PBEsol on the mesh": -3.25}, "principal_values_in_HSE06_MHz": [-30.0, -19.5, -19.0], "axis_of_b_in_HSE06": "0.59 0.59 0.55", "notes_on_the_results": {"caution": ["Between the one k-point and the mesh, PBEsol differs by over a third in this shell's largest hyperfine coupling, so every method is rough there."]}}, {"nucleus": "²⁹Si", "count": 2, "place_Å": "-4.69 -3.43 2.02", "from_the_nearest_atom_with_the_most_spin_Å": 7.7, "neighbours": "4 Si at 2.35 to 2.36 Å", "spin_on_each_atom": {"HSE06": 0.024, "DD-PBE0": 0.024, "r²SCAN": 0.025, "PBEsol": 0.019, "PBEsol on the mesh": 0.025}, "spin_in_its_sphere_in_HSE06": {"s": 0.003, "p": 0.009, "d": 0.001}, "isotropic_a_MHz": {"HSE06": -22.2, "DD-PBE0": -22.3, "r²SCAN": -25.1, "PBEsol": -23.0, "PBEsol on the mesh": -24.2}, "axial_b_MHz": {"HSE06": -2.93, "DD-PBE0": -2.87, "r²SCAN": -2.96, "PBEsol": -1.91, "PBEsol on the mesh": -2.62}, "principal_values_in_HSE06_MHz": [-28.1, -19.6, -19.0], "axis_of_b_in_HSE06": "0.62 0.58 -0.53"}, {"nucleus": "²⁹Si", "count": 2, "caution": "Some of these results are doubtful; see the notes after them.", "place_Å": "-1.96 -0.76 2.16", "from_the_nearest_atom_with_the_most_spin_Å": 3.89, "neighbours": "3 Si at 2.30 to 2.35 Å and 1 Au at 2.35 Å", "spin_on_each_atom": {"HSE06": 0.065, "DD-PBE0": 0.061, "r²SCAN": 0.061, "PBEsol": 0.039, "PBEsol on the mesh": 0.058}, "spin_in_its_sphere_in_HSE06": {"s": 0.002, "p": 0.018, "d": 0.004}, "isotropic_a_MHz": {"HSE06": -12.2, "DD-PBE0": -8.67, "r²SCAN": -9.23, "PBEsol": -2.73, "PBEsol on the mesh": -11.8}, "axial_b_MHz": {"HSE06": -6.56, "DD-PBE0": -6.03, "r²SCAN": -6.1, "PBEsol": -3.45, "PBEsol on the mesh": -5.59}, "principal_values_in_HSE06_MHz": [-25.4, -6.35, -5.01], "axis_of_b_in_HSE06": "0.65 0.62 -0.44", "notes_on_the_results": {"caution": ["Between the one k-point and the mesh, PBEsol differs by over a third in this shell's largest hyperfine coupling, so every method is rough there."]}}, {"nucleus": "²⁹Si", "count": 1, "place_Å": "0.75 4.76 4.75", "from_the_nearest_atom_with_the_most_spin_Å": 3.83, "neighbours": "4 Si at 2.35 to 2.36 Å", "spin_on_each_atom": {"HSE06": 0.02, "DD-PBE0": 0.021, "r²SCAN": 0.021, "PBEsol": 0.019, "PBEsol on the mesh": 0.02}, "spin_in_its_sphere_in_HSE06": {"s": 0.002, "p": 0.008, "d": 0.001}, "isotropic_a_MHz": {"HSE06": -15.3, "DD-PBE0": -14.9, "r²SCAN": -17.4, "PBEsol": -18.3, "PBEsol on the mesh": -16.6}, "axial_b_MHz": {"HSE06": -2.63, "DD-PBE0": -2.76, "r²SCAN": -2.82, "PBEsol": -2.36, "PBEsol on the mesh": -2.56}, "principal_values_in_HSE06_MHz": [-20.6, -12.9, -12.5], "axis_of_b_in_HSE06": "0.61 0.56 0.56"}], "agreement_between_methods": {"about": "Each is against HSE06. The overlap is 1 − Σ|s − s′|/Σ(|s| + |s′|) over all atoms, and is 1 where their spins are the same. The counts and the mean are over the shells above that have a principal value of 5 MHz or more in HSE06, and the mean is of the changes' sizes, in the principal value whose axis lies nearest to that of HSE06's largest.", "DD-PBE0": {"overlap_of_the_atoms'_spins": 0.95, "shells_with_the_same_sign_of_a": "7 of 8", "same_strongest_shell": true, "mean_change_in_the_largest_principal_value_percent": 22}, "r²SCAN": {"overlap_of_the_atoms'_spins": 0.96, "shells_with_the_same_sign_of_a": "7 of 8", "same_strongest_shell": true, "mean_change_in_the_largest_principal_value_percent": 26}, "PBEsol": {"overlap_of_the_atoms'_spins": 0.69, "shells_with_the_same_sign_of_a": "7 of 8", "same_strongest_shell": false, "mean_change_in_the_largest_principal_value_percent": 258}}, "host_crystal": {"space_group": "Fd-3m", "primitive_cell_Å": ["0.0000 2.7221 -2.7221", "-2.7221 -2.7221 0.0000", "0.0000 2.7221 2.7221"], "supercell_matrix": [[-3, -6, -3], [-3, 0, 3], [-3, 0, -3]], "nearest_image_Å": 16.3}, "run_times": ["a rough start in PBEsol or PBEsol+U, an HSE06 relaxation, and the couplings in HSE06 and then in the three other methods, and in PBEsol on a mesh, in VASP (216 atoms): 6,607 s on 32 vCPUs (AMD EPYC)."]}